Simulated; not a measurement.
{"formula": "Ba2Pd6SiB", "space_group": "R-3m", "property": "orbital make-up of the electronic states", "method": {"name": "r²SCAN, with Löwdin's projections of the states", "program": "our DFT code", "known_error": "In our tests on 61 crystals, our DFT code and VASP agreed within 0.05 eV on a centre and 1 point on a share nine times in ten, but another choice of orbitals often changes a share by 10 to 60% of itself, and typically moves a centre by 0.1 eV, or by 0.3 for an early metal's d and 0.7 for a metal's p."}, "notes": ["Our DFT code projects the states on free atoms' orbitals, made orthogonal by Löwdin's method, and our own script averages over energy, so counts and shares are approximate.", "A shell's centre is the mean energy of the middle 80% of its filled states, over all its element's atoms, and its marks are the means around their 10% and 90% points. Its count includes its share of the bonds, so a formally empty shell has one too.", "Energies are from the Fermi level, and states are counted down to −12 eV, or −17 for Ba 5p, Si 3p and B 2p. A shell may have gaps between its marks, so its centre is a mean and needn't be a level. Weight in a distant band can pull a mark far out, and the centre too.", "Densities of states are of both spins, and are converged to about 5%, except beside narrow peaks and in dips. Those at the Fermi level are averaged over about 0.1 eV, so beside a steep edge they take in its tail.", "The rest of the states lies in shells that aren't named, such as most elements' outer s, or in no orbital, as between the atoms. Most metals' empty p shells aren't projected on, so their neighbours' counts and shares take in part of that weight.", "The empty d shell of Ba is projected on for the shares, and not for the counts.", "The d shell of Ba is wide enough to take in part of the neighbours' states, so its weight at the Fermi level can be too high.", "These states are calculated without spin–orbit coupling, which would split Ba 5p."], "values": {"filled_shells": {"Ba 5p": {"electrons_per_atom": 6.0, "centre_eV": -13.41, "lower_mark_eV": -13.7, "upper_mark_eV": -12.1}, "Pd 4d": {"electrons_per_atom": 9.4, "centre_eV": -3.15, "lower_mark_eV": -4.9, "upper_mark_eV": -1.9}, "Si 3p": {"electrons_per_atom": 3.1, "centre_eV": -3.22, "lower_mark_eV": -5.8, "upper_mark_eV": -0.5}, "B 2p": {"electrons_per_atom": 2.6, "centre_eV": -3.73, "lower_mark_eV": -5.9, "upper_mark_eV": -0.3}}, "states_at_the_fermi_level_per_eV_per_atom": 0.54, "mean_states_per_eV_per_atom_in_ranges_from_the_fermi_level": {"−1.5 to 0 eV": 0.31, "−0.3 to 0 eV": 0.49, "0 to 0.3 eV": 0.5, "0 to 1.5 eV": 0.38}, "shares_at_the_fermi_level_percent": {"Pd 4d": 35, "Si 3p": 16, "Ba 5d": 16, "B 2p": 14, "the rest": 20}, "states_at_the_fermi_level_per_eV_per_atom_of_its_element": {"Ba 5d": 0.42, "Pd 4d": 0.32, "Si 3p": 0.85, "B 2p": 0.74}}, "structure": {"cell": {"a": 6.077, "c": 17.904}, "sites": [["Ba", "6c", 0, 0, 0.2804], ["Pd", "18h", 0.153, 0.847, 0.1083], ["Si", "3a", 0, 0, 0], ["B", "3b", 0, 0, 0.5]], "relaxed_in": "r²SCAN", "starting_structure": "a calculated one from the Alexandria database"}, "ground_state": {"method": "r²SCAN", "program": "our DFT code", "energy_above_hull_meV_per_atom": 50, "magnetic_order": "none"}, "notes_on_the_results": {"notes": ["Within 1.5 eV of the Fermi level the density of states, per eV and atom and averaged over about 0.1 eV, is highest (0.69) at the lower end of that range. Within 1.5 eV of the Fermi level it is lowest (0.13) at −1.10 eV."]}, "run_times": {"this_property": ["Our DFT code, r²SCAN single point with density of states, 2 runs (10 atoms, 7×7×7 k-mesh, 13×13×13 k-mesh for the density of states): 22 to 24 s each on 16 vCPUs (AMD EPYC).", "Of these, the runs added for the analysis of the shells (methods run: r²SCAN) used 5.9 vCPU-minutes.", "Of these, the runs added for the analysis of the Fermi level (methods run: r²SCAN) used 6.4 vCPU-minutes.", "A calculation may also rest on runs that weren't added for it."]}}